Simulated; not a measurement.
{"formula": "Hf2AuSi2", "space_group": "P4/mbm", "property": "electric field gradients and quadrupole couplings", "method": {"name": "r²SCAN", "program": "dft", "known_error": "These runs use's own PAW data, which differ from the ground state's."}, "notes": ["The gradients are for atoms at rest. Vzz is the tensor's principal value of largest size. A coupling is the size of eQVzz/h, for the isotope's tabulated quadrupole moment Q (Stone, IAEA, INDC(NDS)-0833, 2021).", "Spin–orbit coupling is left out, which can move the gradients at and beside Hf and Au. In our tests it moved some heavy elements' by next to nothing, and Bi's in Bi₂Se₃ by over half."], "caution": "Some of these results are doubtful; see the notes after them.", "structure": {"cell": {"a": 6.612, "c": 3.851}, "sites": [["Hf", "4g", 0.1749, 0.6749, 0], ["Au", "2b", 0, 0, 0.5], ["Si", "4h", 0.3762, 0.8762, 0.5]], "relaxed_in": "r²SCAN", "starting_structure": "a calculated one from the Alexandria database"}, "values": {"sites": {"Hf": {"Vzz_1e21_V_per_m2": 9.88, "asymmetry": 0.95, "isotope": "177Hf", "quadrupole_coupling_size_MHz": 805, "highest_NQR_line_MHz": 156}, "Au": {"Vzz_1e21_V_per_m2": -6.2, "asymmetry": 0.0, "Vzz_axis": "along c", "isotope": "197Au", "quadrupole_coupling_size_MHz": 81.9, "highest_NQR_line_MHz": 41.0}, "Si": {"Vzz_1e21_V_per_m2": -3.46, "asymmetry": 0.19}}}, "ground_state": {"method": "r²SCAN", "program": "dft", "energy_above_hull_meV_per_atom": 57, "magnetic_order": "none"}, "notes_on_the_results": {"notes": ["By Löwdin's projections in the DFT code, Au's d orbitals hold 9.49 electrons, and dxy + dx²−y² − (dxz + dyz)/2 − dz² is −0.06, with z along the axis of Vzz. These counts move charge from anions to cations, so they compare only between sites with like neighbours, and to about 0.03 electron. A positive imbalance makes Vzz more positive, but uneven p orbitals, which aren't counted, often outweigh it.", "The gradient at Au is less sure than the known error says. Those of linear gold(I) were 11 to 38% too small, and those of square-planar gold(III) up to 1.9 mm/s off, most of all where the measured one is near zero.", "At Hf and Si, a coarser mesh of k-points may change the gradient by up to a quarter, or by 0.04 × 10²¹ V/m² where it is small.", "Where the asymmetry is near 1, Vzz's sign and axis say little."]}, "run_times": {"this_property": ["r²SCAN single point with electric field gradients (10 atoms, 2,268 k-points): 58 s on 4 vCPUs (Intel Xeon).", "r²SCAN single point with electric field gradients on a coarser k-mesh as a check (10 atoms, 1,078 k-points): 58 s on 4 vCPUs (Intel Xeon).", "r²SCAN single point (10 atoms, 512 k-points): 33 s on 4 vCPUs (AMD EPYC).", "Together these used 9.9 vCPU-minutes."]}}